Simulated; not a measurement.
{"formula": "Sr2La2MgTi3O12", "space_group": "P2_1/c", "property": "relaxed structure and formation energy", "method": {"name": "r²SCAN", "program": "dft", "known_error": "On oxides and halides in our tests, it missed measured formation enthalpies by 0.07 eV per atom and volumes by 1% on average. Its competing phases and elements may have used any of our builds. Put on one zero, their energies agreed within 0.13 meV per atom in nine of ten, but about one magnetic run in fifty ended in another state."}, "notes": ["The hull is built from a list of measured and predicted phases of these elements, in the same method. Most of those were relaxed by a learned potential and then loosely by DFT, which in a few left the potential's cell as it was.", "In our tests the cohesive energies of 22 transition metals missed by 0.4 eV per atom on average, and a compound carries its elements' errors in proportion.", "A label such as Ti1 counts that element's sites, in the structure's order.", "The relaxed crystal is itself among the listed phases, one from the Materials Project.", "The gap in r²SCAN is typically 20 to 30% too narrow, by our tests."], "structure": {"cell": {"a": 15.638, "b": 5.559, "c": 5.557, "beta": 89.93}, "sites": [["Sr", "4e", 0.3773, 0.0004, 0.5061], ["La", "4e", 0.1178, 0.5046, 0.0288], ["Mg", "2a", 0, 0, 0], ["Ti", "2b", 0.5, 0, 0], ["Ti", "4e", 0.2507, 0.0053, 0.0186], ["O", "4e", 0.0151, 0.6968, 0.8038], ["O", "4e", 0.1314, 0.0609, 0.9896], ["O", "4e", 0.2357, 0.7423, 0.7554], ["O", "4e", 0.2648, 0.2459, 0.7437], ["O", "4e", 0.3759, 0.5432, 0.4983], ["O", "4e", 0.4899, 0.2549, 0.7551]], "relaxed_in": "r²SCAN", "before_relaxation": {"source": "a calculated one from the Materials Project", "space_group": "P2_1/c", "cell": {"a": 15.77, "b": 5.619, "c": 5.604, "beta": 90.08}, "sites": [["Sr", "4e", 0.3775, 0.001, 0.4969], ["La", "4e", 0.1174, 0.5149, 0.0176], ["Mg", "2a", 0, 0, 0], ["Ti", "2b", 0.5, 0, 0], ["Ti", "4e", 0.2494, 0.0097, 0.012], ["O", "4e", 0.0237, 0.732, 0.7681], ["O", "4e", 0.1319, 0.0815, 0.986], ["O", "4e", 0.2297, 0.7393, 0.7517], ["O", "4e", 0.268, 0.243, 0.7365], ["O", "4e", 0.3754, 0.5524, 0.4978], ["O", "4e", 0.4874, 0.2462, 0.746]]}}, "values": {"formation_energy_eV_per_atom": -3.489, "energy_above_hull_meV_per_atom": 21, "cohesive_energy_eV_per_atom": 6.55, "band_gap_eV": 2.26, "gap_is_direct": true, "least_direct_gap_eV": 2.26, "density_g_per_cm3": 5.59, "volume_Å3_per_atom": 12.08, "magnetic_order": "none", "dimensions_of_bonding": 3, "is_polar": false, "nearest_neighbours_Å": {"Ti–O": 1.88, "Mg–O": 2.02, "La–O": 2.3, "Sr–O": 2.54}, "neighbours": {"Sr": "12 O at 2.54 to 3.02 Å [SrO₁₂ cuboctahedron]", "La": "11 O at 2.30 to 3.14 Å [1 more O at 3.27 Å]", "Mg": "6 O (2 at 2.02, 2 at 2.03 and 2 at 2.08 Å) [MgO₆ octahedron]", "Ti1 and Ti2": "6 O at 1.88 to 2.08 Å [TiO₆ octahedron, uneven bonds, angles 86 to 95°]", "O1": "2 Mg at 2.02 and 2.03 Å (152° apart) and 3 La (1 at 2.30, 1 at 2.54 and 1 at 2.77 Å)", "O2": "1 Ti at 1.90 Å, 1 Mg at 2.08 Å and 4 La (2 at 2.49 to 2.60 and 2 at 3.03 to 3.11 Å)", "O3": "2 Ti at 1.92 and 2.08 Å (166° apart), 2 La at 2.64 and 2.73 Å and 2 Sr at 2.94 and 2.98 Å", "O4": "2 Ti at 1.88 and 2.04 Å (165° apart), 2 Sr at 2.59 and 2.69 Å and 1 La at 2.94 Å", "O5 and O6": "2 Ti at 1.96 to 1.98 Å (165 to 170° apart) and 4 Sr at 2.54 to 3.02 Å"}, "shortest_distances_of_other_pairs_Å": {"La–Mg": 3.2, "Sr–Ti": 3.35, "La–Ti": 3.43, "La–La": 3.7, "Sr–Sr": 3.84, "Ti–Ti": 3.89, "Mg–Ti": 3.92, "Mg–Mg": 3.93}, "lowest_mixture_of_other_formulas": [{"formula": "SrTiO3", "space_group": "I4/mcm", "share_of_atoms": 0.5, "formation_energy_eV_per_atom": -3.454, "structure_is_from": "the Materials Project"}, {"formula": "La2MgTiO6", "space_group": "P2_1/c", "share_of_atoms": 0.5, "formation_energy_eV_per_atom": -3.567, "structure_is_from": "the Materials Project"}], "energy_above_that_mixture_meV_per_atom": 21}, "notes_on_the_results": {"notes": ["DFT reaches this structure both by itself and after a learned potential has taken the relaxation's first steps. No distortion of lower symmetry was looked for, except any that an order of spins or orbitals brings, so the crystal may be unstable against one.", "Through its 12 O, Sr shares faces with 5 Sr, 1 La and 8 Ti, and corners with 8 Sr and 4 La. Through its 11 O, La shares faces with 1 Sr, 4 La, 2 Mg and 4 Ti, edges with 1 La and 2 Mg, and corners with 4 Sr and 6 La. Through its 6 O, Mg shares faces with 4 La, edges with 4 La, and corners with 4 Mg (Mg–O–Mg 152°) and 2 Ti. Through its 6 O, Ti1 shares faces with 8 Sr, and corners with 6 Ti (Ti–O–Ti 165 to 170°). Through its 6 O, Ti2 shares faces with 4 Sr and 4 La, and corners with 1 Mg and 5 Ti (Ti–O–Ti 165 to 166°).", "The formation energy is relative to fcc Sr (ferromagnetic in r²SCAN, unlike the real metal; the moments lower that metal by about 8 meV per Sr atom), double hcp La, hcp Mg, ω-Ti (lower in r²SCAN than its usual form) and O₂ molecules.", "Another structure of this formula, one from the Materials Project in space group P1, lies 4 meV per atom below the crystal, which counts as a tie, and has nearly the same volume.", "No moments survive from a start with parallel spins.", "The band gap is direct, at Γ."]}, "run_times": {"relaxation_and_ground_state": ["The learned potential PET-MAD, first guess at the structure, which DFT may not use (40 atoms): 17 s on 4 vCPUs (AMD EPYC).", "r²SCAN single point, 3 runs (40 atoms): from 13 s (18 k-points, spin-polarised) to 23 s (100 k-points) on 16 vCPUs (AMD EPYC), summing to 50 s.", "r²SCAN relaxation, 2 runs (40 atoms, 9 steps): 22 s (18 k-points) and 41 s (12 k-points) on 16 vCPUs (Intel Xeon).", "r²SCAN single point with band energies, 2 runs (40 atoms, 18 k-points): 9 s (bands at 5 k-points) and 17 s (bands at 55 k-points) on 16 vCPUs (AMD EPYC).", "Together these used 38 vCPU-minutes."]}}